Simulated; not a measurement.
{"formula": "MgIn2CrF6", "space_group": "I4/mmm", "property": "refractive index and optical absorption", "method": {"name": "r²SCAN+U by independent particles, moved to HSE06's gap, without excitons, local fields, phonons or spin–orbit coupling", "program": "dft", "known_error": "We have no test on magnets, and in our tests on 54 other crystals with direct gaps over 1.2 eV, it missed the refractive index measured below the gap by 3% on average."}, "notes": ["Spin–orbit coupling, which is left out, may change the gap and this spectrum.", "The onsets share the error of HSE06's gap. In our tests on 44 magnetic insulators of 3d metals, HSE06 missed the measured gap, mostly an edge of absorption, by 0.7 eV on average, and was usually too wide.", "Coordinates of k are in the reciprocal axes of the conventional cell.", "The remaining notes are on the crystal's structure and ground state.", "In our tests on five chlorides and bromides, the gap in r²SCAN with a U was up to 1.5 eV too narrow. We have tested no fluoride, whose gap may be several eV too narrow.", "r²SCAN+U can choose the wrong magnetic order, or give one to a crystal that really has none."], "caution": "Some of these results are doubtful; see the notes after them.", "values": {"refractive_index_at_long_wavelengths": 1.84, "electronic_permittivity": 3.38, "refractive_index_at_589_nm": 1.89, "refractive_index_at_589_nm_by_polarisation": {"across c": 1.88, "along c": 1.92}, "birefringence_at_long_wavelengths": 0.034, "birefringence_at_589_nm": 0.04, "abbe_number": null, "onset_of_direct_absorption_at_1_per_μm_eV": 3.81, "onset_above_band_gap_eV": 1.4, "onset_of_direct_absorption_at_10_per_μm_eV": 5.03, "direct_absorption_at_589_nm_per_μm": 0, "efficiency_of_an_ideal_solar_cell_0.5_μm_thick_by_direct_absorption_percent": 1.3}, "structure": {"cell": {"a": 5.961, "c": 8.019}, "sites": [["Mg", "2a", 0, 0, 0], ["In", "4d", 0, 0.5, 0.25], ["Cr", "2b", 0, 0, 0.5], ["F", "4e", 0, 0, 0.2528], ["F", "8h", 0.2378, 0.2378, 0]], "relaxed_in": "r²SCAN+U (U = 1 eV on Cr)", "starting_structure": "a calculated one from the Alexandria database"}, "ground_state": {"method": "r²SCAN+U", "program": "dft", "energy_above_hull_meV_per_atom": 124, "magnetic_order": "ferromagnetic", "kind_of_order_is_decided_in_this_method": false}, "notes_on_the_results": {"notes": ["Every transition is moved up by 1.37 eV, which makes the least direct gap 2.40 eV, as in HSE06. That is also its band gap.", "The transition across r²SCAN+U's least direct gap, at the zone-boundary point k = (0, 0, 1), is forbidden or nearly so: its Kane energy 2|p|²/m is under 0.01 eV. The first transition at that point whose mean Kane energy is 1 eV or more lies 1.67 eV higher.", "Direct absorption that is under 1 per μm, but can still matter in a thick piece, begins at the least direct gap of 2.40 eV.", "Some polarisation reaches 1 per μm at 3.71 eV, and at 4.04 eV all of them do, a spread of 0.33 eV. By axis, it is first reached at 3.71 eV across c and 4.04 eV along c.", "Up to 9 eV, the mean ε₂, smoothed, has peaks of 5.2 at 6.3 eV and 3.7 at 8.2 eV.", "The mean index rises by 0.0421 from 656 to 486 nm, for an Abbe number of 21.2, which doesn't count, since the crystal absorbs at or near those wavelengths.", "Sunlight (AM1.5G) offers 7.5 mA/cm² above the band gap of 2.40 eV, of which a film 500 nm thick on a mirror, with no reflection at its front, absorbs 0.7. With only the radiative loss of a perfect absorber with that gap, a film's efficiency would be 1.3%. That is as uncertain as the absorption near the edge.", "The shift exceeds the gap that it corrects, so the strength of the absorption near the edge is uncertain. Where that absorption is strong, the index is uncertain too, even at long wavelengths. In a magnet one shift for all transitions is crude, and those within an ion's own shell, which colour many such crystals, are missing.", "The remaining notes are on the crystal's structure and ground state.", "The magnetic order is undecided, since the lowest states are too close to rank with confidence.", "The gap depends on the order: in r²SCAN+U and on the same k-points, another state, with opposed spins and no net moment, has a gap that is 0.26 eV wider."]}, "run_times": {"this_property": ["HSE06 single point with band energies (10 atoms, 75 k-points, bands at 4 k-points, spin-polarised): 35 s on 16 vCPUs (AMD EPYC).", "r²SCAN+U single point with independent-particle optics, 2 runs (10 atoms, 384 k-points, spin-polarised): 34 s (1 k-point for the optics, 19 empty bands) and 5.7 min (36 empty bands) on 4 vCPUs (AMD EPYC).", "Together these used 34 vCPU-minutes."]}}